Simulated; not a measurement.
{"formula": "Fe3V(PO4)4", "space_group": "Pm", "property": "refractive index and optical absorption", "method": {"name": "r²SCAN+U by independent particles, moved to HSE06's gap, without excitons, local fields, phonons or spin–orbit coupling", "program": "dft", "known_error": "We have no test on magnets, and in our tests on 54 other crystals with direct gaps over 1.2 eV, it missed the refractive index measured below the gap by 3% on average."}, "notes": ["In a magnet one shift for all transitions is crude, and those within an ion's own shell, which colour many such crystals, are missing.", "HSE06 can hold up moments and open a false gap in a compound that is really a metal, as many with one d electron or a mixed valence are.", "The onsets share the error of HSE06's gap. In our tests on 44 magnetic insulators of 3d metals, HSE06 missed the measured gap, mostly an edge of absorption, by 0.7 eV on average, and was usually too wide.", "The remaining notes are on the crystal's structure and ground state.", "In our tests on oxides, the gap in r²SCAN with a U missed measured ones by 0.5 eV on average, and was about as often too wide as too narrow.", "r²SCAN+U can choose the wrong magnetic order, or give one to a crystal that really has none."], "structure": {"cell": {"a": 4.824, "b": 5.812, "c": 9.878, "beta": 89.78}, "sites": [["Fe", "1a", 0, 0, 0], ["Fe", "1a", 0.4215, 0, 0.4985], ["Fe", "1b", 0.5009, 0.5, 0.9522], ["V", "1b", 0.9306, 0.5, 0.4565], ["P", "1a", 0.5537, 0, 0.8206], ["P", "1a", 0.8661, 0, 0.3216], ["P", "1b", 0.0521, 0.5, 0.1301], ["P", "1b", 0.3642, 0.5, 0.6319], ["O", "1a", 0.1759, 0, 0.3459], ["O", "1a", 0.244, 0, 0.8454], ["O", "1a", 0.616, 0, 0.6702], ["O", "1a", 0.8054, 0, 0.1709], ["O", "1b", 0.1103, 0.5, 0.2803], ["O", "1b", 0.3018, 0.5, 0.7817], ["O", "1b", 0.6719, 0.5, 0.6049], ["O", "1b", 0.7429, 0.5, 0.1055], ["O", "2c", 0.2004, 0.2956, 0.0556], ["O", "2c", 0.2158, 0.2957, 0.557], ["O", "2c", 0.7005, 0.2047, 0.895], ["O", "2c", 0.719, 0.2052, 0.3953]], "relaxed_in": "r²SCAN+U (U = 2.5 eV on Fe and 1 eV on V)", "starting_structure": "a calculated one from the Materials Project"}, "values": {"refractive_index_at_long_wavelengths": 1.85, "electronic_permittivity": 3.43, "refractive_index_at_589_nm": 1.93, "refractive_index_at_589_nm_by_polarisation": {"along b": 1.91, "at 14° from a": 1.94, "at 14° from c": 1.95}, "birefringence_at_long_wavelengths": 0.057, "birefringence_at_589_nm": 0.042, "abbe_number": null, "onset_of_direct_absorption_at_1_per_μm_eV": 2.49, "onset_above_band_gap_eV": 0.11, "onset_of_direct_absorption_at_10_per_μm_eV": 4.21, "direct_absorption_at_589_nm_per_μm": 0, "efficiency_of_an_ideal_solar_cell_0.5_μm_thick_by_direct_absorption_percent": 10.7}, "ground_state": {"method": "r²SCAN+U", "program": "dft", "energy_above_hull_meV_per_atom": 12, "magnetic_order": "antiferromagnetic"}, "notes_on_the_results": {"notes": ["Every transition is moved up by 1.21 eV, which makes the least direct gap 2.49 eV, as in HSE06. The band gap in HSE06 is 2.38 eV, and without phonons nothing is absorbed between the two.", "The transition across r²SCAN+U's least direct gap is weak: its Kane energy 2|p|²/m is 0.02 eV, as a mean over polarisations. No transition at that point up to 3.0 eV higher has a mean Kane energy of 1 eV.", "Some polarisation reaches 1 per μm at 2.49 eV, and at 2.68 eV all of them do, a spread of 0.19 eV. The first polarisation lies along b and the last nearly perpendicular to the bc plane, 90° apart.", "Up to 9 eV, the mean ε₂, smoothed by 0.1 eV, has peaks of 0.75 at 2.9 eV, 2.6 at 4.8 eV, 2.2 at 6.0 eV and 1.7 at 7.4 eV.", "The mean index rises by 0.0812 from 656 to 486 nm, for an Abbe number of 11.5, which doesn't count, since the crystal absorbs at or near those wavelengths.", "Sunlight (AM1.5G) offers 7.7 mA/cm² above the band gap of 2.38 eV, of which a film 500 nm thick on a mirror, with no reflection at its front, absorbs 5.6 by direct transitions. With only the radiative loss of a perfect absorber with that gap, a film's efficiency would be 10.7%."]}, "run_times": {"this_property": ["HSE06 single point with band energies (48 atoms, 18 k-points, bands at 7 k-points, spin-polarised): 1.8 min on 32 vCPUs (AMD EPYC).", "r²SCAN+U single point with independent-particle optics (48 atoms, 64 k-points, 16-point k-mesh for the optics, 344 bands, k·p interpolation between the k-points, spin-polarised): 2.0 min on 16 vCPUs (AMD EPYC).", "r²SCAN+U single point with independent-particle optics (48 atoms, 64 k-points, 1 k-point for the optics, 99 empty bands, spin-polarised): 2.2 min on 16 vCPUs (AMD EPYC).", "Together these used 2.1 vCPU-hours."]}}